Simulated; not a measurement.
{"formula": "VSe5", "space_group": "Cmcm", "property": "one free layer's structure and bands, and the energy to peel it off the crystal", "method": {"name": "r²SCAN+rVV10", "program": "dft", "known_error": "Layers with moments or a Hubbard U are all but untested against measurement, and in our tests of r²SCAN+rVV10 on others its exfoliation energies lay within the wide scatter of measurements for three crystals and 35% under the one measurement for a fourth, and of gapless layers only graphene has been compared, whose work function it put 0.3 eV too low."}, "notes": ["The layer's values leave out spin–orbit coupling.", "The free layer keeps the order of spins that it has within the crystal, and no other was tried.", "r²SCAN can give a metal moments that the real one lacks, so the layer's may be false, and so may the bands that it has with them.", "The crystal's spins or orbitals distort it. The bulk structure given here averages that out, but the layer keeps it, and its strain and contacts are counted from the distorted crystal.", "The shortest contact between the crystal's layers is Se–Se.", "The layer was relaxed with about 14 Å of vacuum between its images, keeping its symmetry, and wasn't tested for distortions or unstable vibrations. Its cell is converged to about 0.3% by its stress, with any steps made between relaxations in fixed cells.", "The space group and the ground state are the bulk crystal's, as are the sizes of the errors in the later notes, though their warnings about the method hold for the layer too.", "The remaining notes are on the crystal's structure and ground state.", "r²SCAN+rVV10 can give a metal moments that are too large, or that the real one lacks, and can choose the wrong order."], "caution": "The crystal's structure or ground state is in some doubt; see the notes after the results.", "values": {"exfoliation_energy_meV_per_Å2": 17.2, "exfoliation_energy_meV_per_atom": 61, "layer_band_gap_eV": 0.0, "layer_work_function_eV": 4.61, "layer_magnetic_order": "antiferromagnetic", "layer_thickness_between_outermost_nuclei_Å": 4.82, "layer_strain_when_freed_percent": {"least": -0.2, "greatest": 0.4}, "layer_spacing_in_the_crystal_Å": 6.73, "shortest_contact_between_layers_Å": 3.92}, "structure": {"free_layer": {"layer_group_in_its_standard_setting": "p112/a", "cell": {"a": 12.539, "b": 14.182, "gamma": 106.44}, "columns": ["element", "x", "y", "height_Å", "moment_within_its_sphere_μB"], "atoms": [["V", 0.75, 0.1235, -0.866, 1.23], ["V", 0.75, 0.3765, -0.866, 1.23], ["V", 0.75, 0.6235, -0.866, -1.23], ["V", 0.75, 0.8765, -0.866, -1.23], ["V", 0.25, 0.1235, 0.866, 1.23], ["V", 0.25, 0.3765, 0.866, 1.23], ["V", 0.25, 0.6235, 0.866, -1.23], ["V", 0.25, 0.8765, 0.866, -1.23], ["Se", 0.655, 0.4762, -2.412, 0.0], ["Se", 0.655, 0.9762, -2.412, 0.0], ["Se", 0.845, 0.0238, -2.412, 0.0], ["Se", 0.845, 0.5238, -2.412, 0.0], ["Se", 0.6551, 0.2262, -2.379, -0.07], ["Se", 0.6551, 0.7262, -2.379, 0.07], ["Se", 0.8449, 0.2738, -2.379, -0.07], ["Se", 0.8449, 0.7738, -2.379, 0.07], ["Se", 0.25, 0.0, -1.025, 0.0], ["Se", 0.25, 0.5, -1.025, 0.0], ["Se", 0.25, 0.25, -0.99, -0.04], ["Se", 0.25, 0.75, -0.99, 0.04], ["Se", 0.0659, 0.0787, -0.463, -0.04], ["Se", 0.0659, 0.3291, -0.463, -0.04], ["Se", 0.0659, 0.5787, -0.463, 0.04], ["Se", 0.0659, 0.8291, -0.463, 0.04], ["Se", 0.4341, 0.1709, -0.463, -0.04], ["Se", 0.4341, 0.4213, -0.463, -0.04], ["Se", 0.4341, 0.6709, -0.463, 0.04], ["Se", 0.4341, 0.9213, -0.463, 0.04], ["Se", 0.5659, 0.0787, 0.463, -0.04], ["Se", 0.5659, 0.3291, 0.463, -0.04], ["Se", 0.5659, 0.5787, 0.463, 0.04], ["Se", 0.5659, 0.8291, 0.463, 0.04], ["Se", 0.9341, 0.1709, 0.463, -0.04], ["Se", 0.9341, 0.4213, 0.463, -0.04], ["Se", 0.9341, 0.6709, 0.463, 0.04], ["Se", 0.9341, 0.9213, 0.463, 0.04], ["Se", 0.75, 0.25, 0.99, -0.04], ["Se", 0.75, 0.75, 0.99, 0.04], ["Se", 0.75, 0.0, 1.025, 0.0], ["Se", 0.75, 0.5, 1.025, 0.0], ["Se", 0.1551, 0.2262, 2.379, -0.07], ["Se", 0.1551, 0.7262, 2.379, 0.07], ["Se", 0.3449, 0.2738, 2.379, -0.07], ["Se", 0.3449, 0.7738, 2.379, 0.07], ["Se", 0.155, 0.4762, 2.412, 0.0], ["Se", 0.155, 0.9762, 2.412, 0.0], ["Se", 0.345, 0.0238, 2.412, 0.0], ["Se", 0.345, 0.5238, 2.412, 0.0]], "relaxed_in": "r²SCAN+rVV10"}, "bulk_crystal": {"cell": {"a": 3.553, "b": 13.451, "c": 11.981}, "sites": [["V", "4c", 0, 0.1847, 0.25], ["Se", "4c", 0, 0.8238, 0.25], ["Se", "8f", 0, 0.2842, 0.0661], ["Se", "8f", 0, 0.4289, 0.6546]], "relaxed_in": "r²SCAN+rVV10", "starting_structure": "a calculated one from the Alexandria database"}}, "ground_state": {"method": "r²SCAN+rVV10", "program": "dft", "energy_above_hull_meV_per_atom": 15, "magnetic_order": "antiferromagnetic"}, "notes_on_the_results": {"notes": ["The layer's bands touch or nearly do, so in this method any gap is under 0.05 eV.", "The cell given is the layer's magnetic one, with 2 times the area of its chemical cell.", "The remaining notes are on the crystal's structure and ground state.", "In its magnetic order, a distortion shifts atoms by up to 0.02 Å, which is averaged out in the structure that is given.", "The ground state's bands, in r²SCAN+rVV10, touch or overlap only slightly, and that functional can close a real gap."]}, "run_times": {"this_property": ["r²SCAN+rVV10 single point, 10 runs (48 atoms, spin-polarised): from 6.5 min (20 k-points, cell with vacuum) to 37 min (200 k-points) on 32 vCPUs, summing to 2.8 h.", "r²SCAN+rVV10 relaxation in a fixed cell, 5 runs (48 atoms, 20 k-points, spin-polarised, cell with vacuum): from 12 min (3 steps) to 26 min (6 steps) on 32 vCPUs (AMD EPYC), summing to 1.7 h.", "r²SCAN+rVV10 single point with band energies, 3 runs (48 atoms, 20 k-points, spin-polarised, cell with vacuum): from 11 min (bands at 43 k-points) to 14 min (bands at 62 k-points) on 32 vCPUs (AMD EPYC), summing to 36 min.", "Together these used 163 vCPU-hours."]}}